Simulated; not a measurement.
{"formula": "La2SnSe4", "space_group": "C2/m", "property": "refractive index and optical absorption", "method": {"name": "r²SCAN+rVV10 by independent particles, moved to HSE06's gap, without excitons, local fields, phonons or spin–orbit coupling", "program": "dft", "known_error": "In our tests on 54 crystals with direct gaps over 1.2 eV, it missed the refractive index measured below the gap by 3% on average, while Abbe numbers were about a quarter too high, and absorption near the edge was often only half the measured."}, "notes": ["r²SCAN+rVV10 misplaces the f levels of La, so the transitions from or to them are unreliable.", "The onsets share the error of HSE06's gap. In our tests on 150 semiconductors to which it gave 1 to 4 eV, HSE06 missed the measured gap by 0.3 eV on average, and was up to about 1 eV too narrow in ionic ones.", "Coordinates of k are in the reciprocal axes of the conventional cell.", "The remaining notes are on the crystal's structure and ground state.", "The gap in r²SCAN+rVV10 is typically 20 to 30% too narrow, by our tests."], "structure": {"cell": {"a": 15.11, "b": 4.352, "c": 7.679, "beta": 117.2}, "sites": [["La", "4i", 0.2826, 0, 0.2888], ["Sn", "2a", 0, 0, 0], ["Se", "4i", 0.1224, 0, 0.4307], ["Se", "4i", 0.3574, 0, 0.99]], "relaxed_in": "r²SCAN+rVV10", "starting_structure": "a calculated one from the Alexandria database"}, "values": {"refractive_index_at_long_wavelengths": 2.89, "electronic_permittivity": 8.33, "refractive_index_at_589_nm": 3.58, "refractive_index_at_589_nm_by_polarisation": {"at 26° from a": 3.38, "along b": 3.56, "at 53° from c": 3.8}, "birefringence_at_long_wavelengths": 0.156, "birefringence_at_589_nm": 0.419, "abbe_number": null, "onset_of_direct_absorption_at_1_per_μm_eV": 1.82, "onset_above_band_gap_eV": 0.32, "onset_of_direct_absorption_at_10_per_μm_eV": 2.24, "direct_absorption_at_589_nm_per_μm": 4.8, "efficiency_of_an_ideal_solar_cell_0.5_μm_thick_by_direct_absorption_percent": 21.0}, "ground_state": {"method": "r²SCAN+rVV10", "program": "dft", "energy_above_hull_meV_per_atom": 146, "magnetic_order": "none"}, "notes_on_the_results": {"notes": ["Every transition is moved up by 0.24 eV, which makes the least direct gap 1.78 eV, as in HSE06. The band gap in HSE06 is 1.50 eV, and without phonons nothing is absorbed between the two.", "The transition across r²SCAN+rVV10's least direct gap, at the zone-boundary point k = (1, 0, −0.5), is weak: its Kane energy 2|p|²/m is 0.88 eV, as a mean over polarisations. The first transition at that point whose mean Kane energy is 1 eV or more lies 0.98 eV higher.", "Some polarisation reaches 1 per μm at 1.78 eV, and at 2.10 eV all of them do, a spread of 0.31 eV. The first polarisation lies perpendicular to the bc plane and the last at 14° from c, 77° apart.", "Up to 9 eV, the mean ε₂, smoothed by 0.1 eV, has peaks of 6.7 at 2.5 eV and 11 at 4.2 eV.", "Light of 589 nm lies above the direct gap, so the index there is the real part of a complex one, which we haven't tested and which can change fast with the wavelength. The mean index doesn't rise from 656 nm to 486, where it is 3.46 and 3.18, so it has no Abbe number.", "Sunlight (AM1.5G) offers 29.0 mA/cm² above the band gap of 1.50 eV, of which a film 500 nm thick on a mirror, with no reflection at its front, absorbs 19.1 by direct transitions. With only the radiative loss of a perfect absorber with that gap, a film's efficiency would be 21.0%.", "The remaining notes are on the crystal's structure and ground state.", "Another structure of this formula, one built by analogy in space group I-42d, lies 106 meV per atom below the crystal."]}, "run_times": {"this_property": ["HSE06 single point with band energies (7 atoms, 72 k-points, bands at 4 k-points): 25 s on 16 vCPUs (AMD EPYC).", "r²SCAN+rVV10 single point with independent-particle optics (7 atoms, 96 k-points, 48-point k-mesh for the optics, 114 bands, k·p interpolation between the k-points): 63 s on 4 vCPUs (AMD EPYC).", "r²SCAN+rVV10 single point with independent-particle optics (7 atoms, 96 k-points, 1 k-point for the optics, 39 empty bands): 37 s on 4 vCPUs (AMD EPYC).", "Together these used 13 vCPU-minutes."]}}